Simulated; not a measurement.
{"formula": "Ba2BiSbO6", "space_group": "Fm-3m", "property": "orbital make-up of the electronic states", "method": {"name": "r²SCAN, with Löwdin's projections of the states", "program": "our DFT code", "known_error": "In our tests on 61 crystals, our DFT code and VASP agreed within 0.05 eV on a centre and 1 point on a share nine times in ten, but another choice of orbitals often changes a share by 10 to 60% of itself, and typically moves a centre by 0.1 eV, or by 0.3 for an early metal's d and 0.7 for a metal's p."}, "notes": ["Our DFT code projects the states on free atoms' orbitals, made orthogonal by Löwdin's method, and our own script averages over energy, so counts and shares are approximate.", "A shell's centre is the mean energy of the middle 80% of its filled states, over all its element's atoms, and its marks are the means around their 10% and 90% points. Its count includes its share of the bonds, so a formally empty shell has one too.", "What a shell has below the lowest energy that is counted, as in the 2s bands of N, O and F, is left out, so its count can be short.", "Energies are from the valence-band top, and states are counted down to −12 eV, or −17 for Ba 5p, Bi 6s and Sb 5s. A shell may have gaps between its marks, so its centre is a mean and needn't be a level. Weight in a distant band can pull a mark far out, and the centre too.", "The shares of the highest filled and the lowest empty state are means over any states that are degenerate with them. Those within 0.3 eV can differ, since a flatter band nearby can outweigh that state.", "The rest of the states lies in shells that aren't named, such as most elements' outer s, or in no orbital, as between the atoms. Most metals' empty p shells aren't projected on, so their neighbours' counts and shares take in part of that weight.", "The empty d shell of Ba is projected on for the shares, and not for the counts.", "The d shell of Ba is wide enough to take in part of the neighbours' states, so its weight in the filled states can be too high.", "These states are calculated without spin–orbit coupling, which would split Ba 5p, Bi 6p and Sb 5p.", "The remaining notes are on the crystal's structure and ground state.", "A measured crystal that otherwise matches it is reported with a distortion to a lower symmetry, which the calculated one lacks.", "A real form can lie above another if it is made at high pressure or temperature. DFT can also misrank two forms, as r²SCAN puts rutile above anatase, and hcp Co above bcc.", "With spin–orbit coupling a gap in r²SCAN is usually too narrow, so it needn't be nearer the real one than the gap without."], "caution": "The crystal's structure or ground state is in some doubt; see the notes after the results.", "structure": {"cell": {"a": 8.578}, "sites": [["Ba", "8c", 0.25, 0.25, 0.25], ["Bi", "4a", 0, 0, 0], ["Sb", "4b", 0.5, 0.5, 0.5], ["O", "24e", 0.2678, 0, 0]], "relaxed_in": "r²SCAN", "starting_structure": "a calculated one from the Materials Project"}, "values": {"filled_shells": {"Ba 5p": {"electrons_per_atom": 5.9, "centre_eV": -12.14, "lower_mark_eV": -12.3, "upper_mark_eV": -11.9}, "Bi 6s": {"electrons_per_atom": 1.7, "centre_eV": -8.07, "lower_mark_eV": -11.1, "upper_mark_eV": -0.6}, "Bi 6p": {"electrons_per_atom": 1.2, "centre_eV": -4.89, "lower_mark_eV": -7.3, "upper_mark_eV": -2.8}, "Sb 5s": {"electrons_per_atom": 0.7, "centre_eV": -8.47, "lower_mark_eV": -10.9, "upper_mark_eV": -4.9}, "Sb 5p": {"electrons_per_atom": 1.1, "centre_eV": -5.19, "lower_mark_eV": -6.9, "upper_mark_eV": -2.8}, "O 2p": {"electrons_per_atom": 5.2, "centre_eV": -2.9, "lower_mark_eV": -5.9, "upper_mark_eV": -1.6}}, "shares_within_0.3_eV_of_the_valence_band_top_percent": {"O 2p": 71, "Bi 6s": 22, "Sb 5p": 2, "the rest": 4}, "shares_within_0.3_eV_of_the_conduction_band_bottom_percent": {"Bi 6p": 41, "Sb 5s": 23, "O 2p": 16, "Ba 5d": 1, "Sb 5p": 1, "the rest": 18}, "shares_of_the_highest_filled_state_percent": {"O 2p": 72, "Bi 6s": 23, "Sb 5s": 1, "the rest": 4}, "shares_of_the_lowest_empty_state_percent": {"Bi 6p": 43, "Sb 5s": 25, "O 2p": 14, "Ba 5d": 1, "the rest": 18}}, "ground_state": {"method": "r²SCAN", "program": "our DFT code", "energy_above_hull_meV_per_atom": 7, "magnetic_order": "none"}, "notes_on_the_results": {"notes": ["The highest energy at which Ba 5p holds most of the states is −11.96 eV, and the next band begins 0.10 eV above that.", "The remaining notes are on the crystal's structure and ground state.", "The crystal lies 7 meV per atom above another structure of this formula, a measured one (COD 2100574) in space group R-3.", "Without spin–orbit coupling, a wide gap in r²SCAN of an oxide of Bi is typically within about 10% of the measured edge of absorption."]}, "run_times": {"this_property": ["Our DFT code, r²SCAN single point with density of states, 2 runs (10 atoms, 5×5×5 k-mesh, 11×11×11 k-mesh for the density of states): 6 s each on 16 vCPUs (AMD EPYC).", "Of these, the runs added for the analysis of the shells (methods run: r²SCAN) used 96 vCPU-seconds.", "Of these, the runs added for the analysis of the band edges (methods run: r²SCAN) used 96 vCPU-seconds.", "A calculation may also rest on runs that weren't added for it."]}}